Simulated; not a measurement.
{"formula": "Tl2SrUS4", "space_group": "P2/m", "property": "effective masses", "method": {"name": "r²SCAN+rVV10 without spin–orbit coupling or phonons, as the bare bands' conductivity masses, averaged over each edge's carriers at 300 K", "program": "The DFT code and BoltzTraP2 26.3.1", "known_error": "We have no test on magnets or on f bands, whose masses depend strongly on the functional."}, "notes": ["A carrier's mass is the harmonic mean over directions.", "The distance to the next band is the least at one k-point, among the states within 0.1 eV of the edge.", "The moments are held in their order, which a real crystal may have lost at 300 K. Another order, even of nearly the same energy, can halve or double a heavy mass.", "Values are capped at 50 mₑ. A heavier mass is only rough, and the interpolation's noise can make it far too light.", "In reality an actinide's 5f bands are much changed by spin–orbit coupling and by correlation, which are left out, so the figures for any edge that is made of them are only a rough guide.", "The remaining notes are on the crystal's structure and ground state.", "A partly filled 5f shell has several states in r²SCAN, and a calculation can end in one that is up to 0.1 eV per atom above the lowest, with another gap and another ranking of the magnetic orders.", "The ground state's moments on uranium are the spins alone, without the orbital moments that spin–orbit coupling brings. The real moments on uranium, and their order, may be quite different, or they may vanish.", "r²SCAN puts the filled 5f levels of uranium too high and the empty ones too low, so the real gap may be much wider than r²SCAN's.", "The ground state's two gaps alone don't show whether spin–orbit coupling has inverted the bands.", "With spin–orbit coupling a gap in r²SCAN+rVV10 is usually too narrow, unless the bands are inverted, so it needn't be nearer the real one than the gap without.", "r²SCAN+rVV10 can choose the wrong magnetic order, or give one to a crystal that really has none."], "caution": "Some of these results are doubtful; see the notes after them.", "values": {"electron_mass_mₑ": 2.3, "electron_masses_by_direction_mₑ": {"at 2° from a": 1.4, "along b": 1.8, "at 2° from the normal to the ab plane": 34}, "electron_density_of_states_mass_mₑ": 2.2, "effective_density_of_conduction_states_at_300_K_per_cm3": 8.3e+19, "distance_to_the_next_conduction_band_of_its_spin_eV": 0.12, "hole_mass_mₑ": 2.6, "hole_masses_by_direction_mₑ": {"along b": 0.92, "along a": 12, "normal to the ab plane": "over 50"}, "hole_density_of_states_mass_mₑ": 3.7, "effective_density_of_valence_states_at_300_K_per_cm3": 1.8e+20, "distance_to_the_next_valence_band_of_its_spin_eV": 0.34}, "structure": {"cell": {"a": 7.208, "b": 4.17, "c": 7.752, "beta": 108.03}, "sites": [["Tl", "1a", 0, 0, 0], ["Tl", "1e", 0.5, 0.5, 0], ["Sr", "1f", 0, 0.5, 0.5], ["U", "1g", 0.5, 0, 0.5], ["S", "2m", 0.265, 0, 0.706], ["S", "2n", 0.2853, 0.5, 0.2967]], "relaxed_in": "r²SCAN+rVV10", "starting_structure": "a calculated one from the Alexandria database"}, "ground_state": {"method": "r²SCAN+rVV10", "program": "dft", "energy_above_hull_meV_per_atom": 33, "magnetic_order": "antiferromagnetic"}, "notes_on_the_results": {"notes": ["Holes: 0.92 mₑ along b, 11.5 along a and 7300 normal to the ab plane, with a harmonic mean of 2.57. Their density-of-states mass, with all bands and valleys, is 3.74 mₑ. At the edge's own wavevector, the next band of its spin lies 0.42 eV lower. Among the states within 0.1 eV of the edge, that vertical distance falls to about 0.34 eV.", "The gap of these bands, 0.51 eV, is well under HSE06's, 1.98, so their edges may be other states than the real ones, or have other shapes.", "The magnetic cell is twice as large as the crystal's primitive cell. That folds the bands, so the next band can be the same one, brought from another wavevector."]}, "run_times": {"this_property": ["r²SCAN+rVV10 single point with band energies, 6 runs (16 atoms, 100 k-points, spin-polarised): from 21 s (bands at 1 k-point) to 82 s (bands at 232 k-points) on 16 vCPUs, summing to 4.7 min.", "BoltzTraP2, band interpolation and Boltzmann transport (16 atoms, 10 bands, 454 irreducible k-points): 4 s on 4 vCPUs (AMD EPYC).", "Together these used 76 vCPU-minutes."]}}